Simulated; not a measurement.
{"formula": "Cs3Sm3ZrS8", "space_group": "R-3m", "property": "Bader charges", "method": {"name": "r²SCAN+rVV10, with Bader's analysis of the density", "program": "our DFT code", "known_error": "In our tests on ten compounds of lanthanides with 4f in the core, our DFT code's charge on the lanthanide was 0.03 to 0.08 e higher than VASP's, and no other element's differed by more."}, "notes": ["Sites are numbered by element in the order of the structure's list, and are given only where an element's atoms differ by 0.05 e or more.", "A Bader charge is not an oxidation state: in a salt it's usually smaller, and in an alloy it also counts how the atoms share the space.", "Our own script averages the atoms' charges, and gives any maximum of the density on a bond between two like atoms of a non-metal or metalloid to those atoms.", "The remaining notes are on the crystal's structure and ground state.", "Sm is calculated as trivalent, with its 4f electrons held in the core, so their moment and levels are left out. Its PAW file is pslibrary's, regenerated with an added f projector that was set by agreement with VASP.", "Sm's empty 4f level may really lie below the conduction band, and narrow the gap.", "The gap in r²SCAN+rVV10 is usually too narrow, unless a real 4f level lies inside it."], "values": {"mean_charges_e": {"Cs": 0.81, "Sm": 1.95, "Zr": 2.23, "S": -1.31}, "charges_of_unlike_sites_e": {"S1": -1.35, "S2": -1.3}, "mean_basin_volumes_Å3": {"Cs": 36.2, "Sm": 17.9, "Zr": 12.8, "S": 32.9}}, "structure": {"cell": {"a": 8.066, "c": 24.484}, "sites": [["Cs", "9d", 0.5, 0, 0.5], ["Sm", "9e", 0.5, 0, 0], ["Zr", "3a", 0, 0, 0], ["S", "6c", 0, 0, 0.2713], ["S", "18h", 0.1556, 0.8444, 0.0592]], "relaxed_in": "r²SCAN+rVV10", "starting_structure": "a calculated one from the Alexandria database"}, "ground_state": {"method": "r²SCAN+rVV10", "program": "our DFT code", "energy_above_hull_meV_per_atom": 18, "magnetic_order_without_4f_moments": "none"}, "notes_on_the_results": {"notes": ["The basins leave out 5% of the cell, where the density is under 0.001 electrons per bohr³."]}, "run_times": {"this_property": ["Our DFT code, r²SCAN+rVV10 single point with Bader charges (15 atoms, 108 k-points): 24 s on 4 vCPUs (AMD EPYC)."]}}